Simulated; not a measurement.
{"formula": "Mg3IrIn", "space_group": "P2_1/m", "property": "relaxed structure and formation energy", "method": {"name": "r²SCAN", "program": "dft", "known_error": "On alloys and other crystals with few anions or none in our tests, it missed measured formation enthalpies by 0.05 eV per atom and volumes by 1.5% on average. Its competing phases and elements may have used any of our builds. Put on one zero, their energies agreed within 0.13 meV per atom in nine of ten, but about one magnetic run in fifty ended in another state."}, "notes": ["A learned potential took the relaxation's first steps, and DFT finished it. No distortion of lower symmetry was looked for, except any that an order of spins or orbitals brings, so the crystal may be unstable against one.", "The values with spin–orbit coupling rest on a further run, with no atom moved. All the others leave it out.", "The hull is built from a list of measured and predicted phases of these elements, in the same method. Most of those were relaxed by a learned potential and then loosely by DFT, which in a few left the potential's cell as it was.", "In our tests the cohesive energies of 22 transition metals missed by 0.4 eV per atom on average, and a compound carries its elements' errors in proportion.", "The states at the Fermi level are averaged over about 0.1 eV.", "A label such as Mg1 counts that element's sites, in the structure's order.", "The formation energy is relative to hcp Mg, fcc Ir and tetragonal In.", "Our list of phases has no other structure of this formula, so none was compared."], "structure": {"cell": {"a": 5.286, "b": 4.606, "c": 7.891, "beta": 107.11}, "sites": [["Mg", "2e", 0.1299, 0.25, 0.0938], ["Mg", "2e", 0.3472, 0.25, 0.4851], ["Mg", "2e", 0.82, 0.25, 0.3414], ["Ir", "2e", 0.8988, 0.25, 0.7059], ["In", "2e", 0.48, 0.25, 0.8668]], "relaxed_in": "r²SCAN", "before_relaxation": {"source": "a calculated one from the Alexandria database", "space_group": "P2_1/m", "cell": {"a": 5.447, "b": 4.587, "c": 7.915, "beta": 106.63}, "sites": [["Mg", "2e", 0.1313, 0.25, 0.0893], ["Mg", "2e", 0.3525, 0.25, 0.4763], ["Mg", "2e", 0.8331, 0.25, 0.3461], ["Ir", "2e", 0.8915, 0.25, 0.7063], ["In", "2e", 0.4755, 0.25, 0.8626]]}}, "values": {"formation_energy_eV_per_atom": -0.287, "energy_above_hull_meV_per_atom": 37, "cohesive_energy_eV_per_atom": 3.22, "band_gap_eV": 0.0, "states_at_fermi_level_per_eV_per_atom": 0.37, "unenhanced_sommerfeld_coefficient_mJ_per_K2_per_mol_of_atoms": 0.88, "density_g_per_cm3": 6.87, "volume_Å3_per_atom": 18.36, "magnetic_order": "none", "formation_energy_with_spin_orbit_eV_per_atom": -0.278, "band_gap_with_spin_orbit_eV": 0.0, "states_at_fermi_level_with_spin_orbit_per_eV_per_atom": 0.39, "dimensions_of_bonding": 3, "is_polar": false, "nearest_neighbours_Å": {"Mg–Mg": 2.68, "Mg–Ir": 2.78, "Ir–In": 2.86}, "neighbours": {"Mg1": "3 Ir (2 at 2.82 and 1 at 2.94 Å), 4 Mg (2 at 2.86, 1 at 2.90 and 1 at 2.96 Å) and 4 In (1 at 2.93, 2 at 3.05 and 1 at 3.37 Å)", "Mg2": "7 Mg at 2.68 to 3.03 Å, 4 Ir (2 at 2.85, 1 at 2.92 and 1 at 3.33 Å) and 1 In at 2.88 Å [anticuboctahedron]", "Mg3": "5 Mg at 2.68 to 3.03 Å, 3 Ir (1 at 2.78 and 2 at 2.82 Å) and 3 In (2 at 3.00 and 1 at 3.65 Å) [3 more Mg at 3.52 to 3.60 Å]", "Ir": "10 Mg (9 at 2.78 to 2.94 and 1 at 3.33 Å) and 2 In at 2.86 and 2.96 Å [anticuboctahedron]", "In": "2 Ir at 2.86 and 2.96 Å, 8 Mg at 2.88 to 3.65 Å and 2 In at 3.08 Å"}, "lowest_mixture_of_other_formulas": [{"formula": "Mg2IrIn", "space_group": "P6_3/mmc", "share_of_atoms": 0.48, "formation_energy_eV_per_atom": -0.379, "structure_is_from": "OQMD"}, {"formula": "Mg6IrIn2", "space_group": "P-62m", "share_of_atoms": 0.36, "formation_energy_eV_per_atom": -0.241, "structure_is_by_analogy": true}, {"formula": "Mg3Ir", "space_group": "P6_3cm", "share_of_atoms": 0.16, "formation_energy_eV_per_atom": -0.35, "structure_is_from": "the Materials Project"}], "energy_above_that_mixture_meV_per_atom": 37}, "notes_on_the_results": {"notes": ["No lower state came from starting with parallel or opposed spins."]}, "run_times": {"relaxation_and_ground_state": ["The learned potential PET-MAD, first guess at the structure, which DFT may not use (10 atoms): 16 s on 4 vCPUs (AMD EPYC).", "r²SCAN single point, 4 runs (10 atoms): from 13 s (210 k-points, light settings) to 16 s (60 k-points, spin-polarised) on 4 vCPUs (AMD EPYC), summing to 57 s.", "r²SCAN single point, 8 runs: from 9 s (10 atoms, 200 k-points, spin-polarised, light settings) to 14 s (20 atoms, 96 k-points, spin-polarised, light settings) on 16 vCPUs (AMD EPYC), summing to 90 s.", "r²SCAN relaxation, 2 runs (10 atoms): 13 s (192 k-points, 8 steps) and 19 s (480 k-points, 4 steps) on 16 vCPUs (AMD EPYC).", "r²SCAN single point with band energies (10 atoms, 252 k-points, bands at 332 k-points): 19 s on 16 vCPUs (AMD EPYC).", "r²SCAN single point with density of states (10 atoms, 96 k-points, 768-point k-mesh for the density of states): 12 s on 16 vCPUs (AMD EPYC).", "r²SCAN+SOC single point with density of states (10 atoms, 96 k-points, 768-point k-mesh for the density of states): 31 s on 16 vCPUs (AMD EPYC).", "Together these used 54 vCPU-minutes."]}}